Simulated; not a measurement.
{"about": "The threshold displacement energy is the least kinetic energy that one atom of a crystal has to be given for a defect to be left behind. It decides which ions and electrons damage the crystal in plasma etching, ion implantation and electron microscopy, and it depends strongly on the direction of the kick.", "case": "As, bonded to 2 Ga and 2 In, in InGaAs2 (CuAu-ordered zinc blende structure), kicked in one direction (about 3° off [1 −1 1], 5° from pointing at a bonded neighbour)", "series": ["Displacing As, bonded to 2 Ga and 2 In, in InGaAs2 (CuAu-ordered zinc blende structure), as the kick's direction (indexed in pseudo-cubic axes) changes", "Displacing an atom Z, bonded to 2 A and 2 X, in crystals AXZ2 of the CuAu-ordered zinc blende structure, with the kick's direction fixed (about 3° off [1 −1 1], 5° from pointing at a bonded neighbour), as the crystal changes"], "method": "Born–Oppenheimer molecular dynamics in r²SCAN, in VASP (plane waves to 300 eV, the PAW files In_d_GW, Ga, As, one mean-value k-point, no spin, and Gaussian smearing of 0.1 eV), in a cell of 144 atoms at the lattice constants of r²SCAN. One atom of the relaxed crystal is given the kick, and our own velocity Verlet integrator moves the atoms on VASP's forces. Friction on the half of the atoms that lie farthest from the kick stands in for the rest of the crystal. A trajectory ends once every atom is back on a site of its own element, though not necessarily its first one, or once the damage has stopped changing. What is left is then relaxed, and counts as damage if an atom is still out of place and the cell lies over 0.5 eV above the perfect one. The kick is raised in strides of 20%, or more while no atom gets far, and the first stride that leaves damage is halved. Where an atom first went over 1.8 bonds and came back, at under two thirds of the threshold, the kicks 9.5% on either side are tried too. This ordered crystal stands in for the alloy in chips, which is random.", "limits": "The nuclei are classical and start at rest, with no thermal or zero-point motion, which would blur the threshold. The electrons stay in their lowest state without spin, so excited states and doping play no part. The cell as a whole is neutral, though a vacancy and an interstitial in it can take opposite charges. Damage counts as lasting if it's still there at the end, however small the barrier to its healing, so much of it may not survive at room temperature. A stronger kick doesn't always leave more damage, and a narrow window of damage can be missed between the kicks that were tried, or below them.", "tests_of_the_method": "The cell's size, the friction and the rules for ending a trajectory were tested without DFT, on 180 thresholds in eight classical models of Si, diamond, SiC, GaN, CdTe, quartz and MgO, against longer runs in cells of about 4,000 atoms with no friction, and with the damage relaxed in both. Of the thresholds for any damage, 60% were the same and 86% within 20%, but 8% differed by over a factor of 1.5, and those for a vacancy and an interstitial did about as well. In the same models a search in steps of 9.5% found a lower window of damage in a tenth of the cases, a median 30% lower. The PAW files' errors at short range are from two free atoms' energy in r²SCAN, in VASP at 400 eV, less that with all electrons, in PySCF. Of 24 relaxed vacancy–interstitial pairs that were drawn at random (in Al2O3, AlN, GaAs, Ge, MgO, Si3N4, SiC, SiGe, SiO2), and run for 0.5 ps at about 250 K, 24 lasted. ", "lab_check": "In tetrahedral semiconductors this method passed its check against measurements. It sets r²SCAN's least threshold for a vacancy and an interstitial, over 10 to 16 directions, against one study's least threshold for each atom, as measured by irradiation with electrons: Si in Si, 10.4 against 12.9 eV (−19%, Loferski and Rappaport, Phys. Rev. 111, 432 (1958)); Ge in Ge, 9.52 against 14.5 eV (−34%, Loferski and Rappaport, Phys. Rev. 111, 432 (1958)); C in diamond, 31.1 against 35 eV (−11%, Phys. Rev. B 14, 3690 (1976)); C in SiC (3C), 18 against 21 eV (−14%, Limoge, C. R. Physique 9, 370 (2008)); As in GaAs, 10.4 against 10 eV (+4%, Barry et al., IEEE Trans. Nucl. Sci. 37, 1726 (1990)); P in InP, 10.4 against 8 eV (+30%, Massarani and Bourgoin, Phys. Rev. B 34, 2470 (1986)); Ga in GaN, 23.7 against 19 eV (+25%, IEEE Trans. Nucl. Sci. (2002)). The median error is 19%, against a pass mark of 25%. Of the 13 pairs whose measured values differ by a factor of 1.5 or more, 11 are in the right order, against a mark of 80%, and the error in their log ratios is 32% of those ratios' size, against a mark of 50%. Our rule for an empty site was changed after InP's first results had been seen. That is 7 of the 14 atoms that were planned, and the rest were left out for their cost and their little use in chips. Indium in InP wasn't among them, as its two measurements disagree (3 to 4 eV, and 6.7), but our 10.4 eV is at least 55% over both, and with 6.7 the pairs' order would just miss its mark. Our damage may be among any element and has to last only a picosecond or less, whereas a measurement is put down to one element, and sees only defects that last far longer.", "crystal_in_r²SCAN": {"name": "InGaAs2 (CuAu-ordered zinc blende structure)", "axes_in_which_directions_are_indexed_Å": {"a": [4.153, 4.153, 0.0], "b": [-4.153, 4.153, 0.0], "c": [0.0, 0.0, 5.921]}, "volume_per_atom_Å³": 25.53, "masses_Da": {"In": 114.82, "Ga": 69.72, "As": 74.92}, "shortest_distance_between_the_supercell's_images_Å": 17.2, "the_struck_atom's_bonds_Å": {"Ga": [2.48, 2.48], "In": [2.62, 2.62]}, "the_struck_atom's_Bader_charge": -0.73, "mean_Bader_charges": {"In": 0.78, "Ga": 0.68, "As": -0.73}}, "direction": {"name": "about 3° off [1 −1 1], 5° from pointing at a bonded neighbour", "unit_vector": [0.794, 0.04, 0.607], "atoms_near_its_line": [{"element": "Ga", "ahead_Å": 2.48, "aside_Å": 0.2}, {"element": "As", "ahead_Å": 3.22, "aside_Å": 2.38}, {"element": "As", "ahead_Å": 3.39, "aside_Å": 2.14}]}, "threshold_displacement_energy_in_r²SCAN": {"for_any_lasting_damage": {"eV": 9.52, "between_eV": [9.09, 9.95]}, "for_a_vacancy_and_an_interstitial": {"eV": 9.52, "between_eV": [9.09, 9.95]}, "about": "Each is the middle of the two kicks that it lies between. The second needs an empty site: one that is left over when as many sites as possible are each given an atom of their own, within 0.8 of their shortest bond, or 0.65 for an atom of another element that has a nearer site. The second is usually sought up to three times the first, or 153 eV. The first also counts switched bonds and swapped atoms, if they cost over 0.5 eV. Either counts damage among any of the crystal's elements, and not only the struck one."}, "kicks_tried_in_r²SCAN": [{"kick_eV": 6.91, "outcome": "no damage: the crystal healed", "farthest_move_of_the_struck_atom_Å": 0.83, "most_kinetic_energy_of_another_atom_eV": 4.4, "fs": 319, "steps": 58, "drift_in_energy_as_percent_of_the_kick": 0.2}, {"kick_eV": 8.29, "outcome": "no damage: the crystal healed", "farthest_move_of_the_struck_atom_Å": 0.88, "most_kinetic_energy_of_another_atom_eV": 5.5, "fs": 465, "steps": 84, "drift_in_energy_as_percent_of_the_kick": 0.5}, {"kick_eV": 9.09, "outcome": "no damage: the crystal healed", "farthest_move_of_the_struck_atom_Å": 1.37, "most_kinetic_energy_of_another_atom_eV": 6.1, "fs": 706, "steps": 125, "drift_in_energy_as_percent_of_the_kick": -1.9}, {"kick_eV": 9.95, "outcome": "damage (empty sites: 1 Ga; atoms between sites or sharing one: 1 Ga)", "farthest_move_of_the_struck_atom_Å": 0.93, "most_kinetic_energy_of_another_atom_eV": 6.8, "stored_energy_eV": 4.65, "fs": 535, "steps": 92, "drift_in_energy_as_percent_of_the_kick": 0.1}], "course_of_the_weakest_damaging_kick_in_r²SCAN": {"kick_eV": 9.95, "columns": ["fs", "the struck atom's distance from its site, Å", "its kinetic energy, eV", "the cell's potential energy, eV"], "rows": [[7.46, 0.37, 8.96, 0.97], [9.8, 0.48, 8.08, 1.8], [12.27, 0.59, 6.81, 2.96], [18.07, 0.8, 2.98, 5.69], [28.89, 0.93, 0.07, 3.65], [39.48, 0.88, 0.38, 2.56], [61.89, 0.61, 1.04, 3.4], [90.39, 0.21, 0.77, 5.91], [137.12, 0.17, 0.17, 6.71], [204.62, 0.4, 0.05, 7.5], [302.12, 0.2, 0.09, 6.86], [452.12, 0.54, 0.07, 6.89]], "highest_potential_energy": {"eV": 7.93, "as_percent_of_the_kick": 80, "fs": 234.6, "the_struck_atom's_distance_from_its_site_Å": 0.29}, "most_kinetic_energy_of_another_atom": {"element": "Ga", "eV": 6.77, "fs": 34.3}, "closest_approaches_Å": {"As–As": 3.13, "As–Ga": 1.78, "As–In": 2.25, "Ga–Ga": 2.6, "Ga–In": 2.63, "In–In": 3.47}, "error_of_the_PAW_files_for_two_free_atoms_that_close_as_percent_of_the_kick": {"As–Ga": 0.7}}, "what_it_leaves_in_r²SCAN": {"kick_eV": 9.95, "the_struck_atom_ends": "on its own site, 0.2 Å from its start", "empty_sites": [{"element": "Ga", "from_the_struck_atom's_site_Å": 2.48}], "atoms_out_of_place": 1, "those_atoms": [{"atom": "another Ga (number 1)", "moved_Å": 4.96, "nearest_site": "As", "from_that_site_Å": 2.57, "from_the_nearest_empty_site_or_its_periodic_image_Å": 4.96, "neighbours_Å": [["As", 2.55], ["As", 2.55], ["As", 2.55], ["As", 2.63], ["In", 3.12], ["In", 3.13]]}], "atoms_that_took_a_like_atom's_site": 0, "stored_energy_eV": 4.65, "stored_as_percent_of_the_kick": 47}, "energies_by_method": {"about": "Single points in VASP, without spin, on the r²SCAN structures from the kick of 9.95 eV, each less the perfect cell's energy in the same method. They show how far the methods agree on the energies behind the threshold, and aren't thresholds themselves.", "potential_energy_of_its_highest_frame": {"r²SCAN": {"eV": 7.93}, "PBEsol": {"eV": 6.93, "percent_over_r²SCAN": -12.6}, "RPBE": {"eV": 6.89, "percent_over_r²SCAN": -13.1}, "HSE06": {"eV": 8.18, "percent_over_r²SCAN": 3.2}, "with_other_settings": {"r²SCAN on four k-points": {"eV": 7.93, "percent_over_r²SCAN": 0.0}}, "the_methods_agree_on_its_sign": true}, "energy_stored_in_the_relaxed_damage": {"r²SCAN": {"eV": 4.66}, "PBEsol": {"eV": 3.92, "percent_over_r²SCAN": -15.7}, "RPBE": {"eV": 3.88, "percent_over_r²SCAN": -16.6}, "HSE06": {"eV": 4.89, "percent_over_r²SCAN": 5.0}, "with_other_settings": {"r²SCAN on four k-points": {"eV": 4.67, "percent_over_r²SCAN": 0.2}}, "the_methods_agree_on_its_sign": true}, "spin": "In r²SCAN, a start from parallel moments on the atoms around the damage finds no lower state with spin."}, "projectiles_from_r²SCAN's_threshold_for_any_damage": {"about": "The least energy with which each could hand a free atom of this element 9.52 eV, in one head-on collision. These aren't a real ion's thresholds: it loses energy on its way in and pushes on several atoms at once, but in a compound can hand on more by way of another element's atom.", "ions_eV": {"H": 182.0, "He": 49.4, "B": 21.6, "F": 14.7, "Ar": 10.5, "As": 9.52, "Xe": 10.3}, "electron_keV": 259.0}, "structures": {"about": "Lengths are in Å, positions are Cartesian, and atoms are counted from 0.", "primitive_cell": {"symbols": ["In", "Ga", "As", "As"], "cell": [[4.1531, 0.0, 0.0], [0.0, 4.1531, 0.0], [0.0, 0.0, 5.9211]], "positions": [[0.0, 0.0, 0.0], [2.0765, 2.0765, 2.9606], [0.0, 2.0765, 1.5979], [2.0765, 0.0, 4.3232]]}, "struck_atom_of_the_primitive_cell": 2, "supercell_in_primitive_vectors": [[3, 0, 2], [0, 3, 2], [-3, 0, 2]], "struck_atom_of_the_supercell": {"number": 2, "starts_at": [-8.306, 2.077, 13.44]}, "supercell_after_the_kick_of_9.95_eV": {"symbols": ["In", "Ga", "As", "As", "In", "Ga", "As", "As", "In", "Ga", "As", "As", "In", "Ga", "As", "As", "In", "Ga", "As", "As", "In", "Ga", "As", "As", "In", "Ga", "As", "As", "In", "Ga", "As", "As", "In", "Ga", "As", "As", "In", "Ga", "As", "As", "In", "Ga", "As", "As", "In", "Ga", "As", "As", "In", "Ga", "As", "As", "In", "Ga", "As", "As", "In", "Ga", "As", "As", "In", "Ga", "As", "As", "In", "Ga", "As", "As", "In", "Ga", "As", "As", "In", "Ga", "As", "As", "In", "Ga", "As", "As", "In", "Ga", "As", "As", "In", "Ga", "As", "As", "In", "Ga", "As", "As", "In", "Ga", "As", "As", "In", "Ga", "As", "As", "In", "Ga", "As", "As", "In", "Ga", "As", "As", "In", "Ga", "As", "As", "In", "Ga", "As", "As", "In", "Ga", "As", "As", "In", "Ga", "As", "As", "In", "Ga", "As", "As", "In", "Ga", "As", "As", "In", "Ga", "As", "As", "In", "Ga", "As", "As", "In", "Ga", "As", "As"], "cell": [[12.4592, 0.0, 11.8422], [0.0, 12.4592, 11.8422], [-12.4592, 0.0, 11.8422]], "positions": [[-8.32, 0.13, 11.93], [-2.19, 2.07, 17.68], [-8.16, 2.08, 13.61], [-6.25, 0.21, 15.94], [-8.32, 4.03, 11.92], [-6.26, 6.16, 14.9], [-8.3, 6.2, 13.44], [-6.25, 3.95, 15.94], [-8.2, 4.19, 17.66], [-6.25, 6.26, 20.71], [-8.31, 6.22, 19.34], [-6.22, 4.16, 22.06], [-8.3, 8.31, 17.77], [-6.23, 10.42, 20.77], [-8.3, 10.38, 19.38], [-6.23, 8.32, 22.1], [-4.14, 0.01, 5.93], [-2.07, 2.08, 8.88], [-4.16, 2.08, 7.53], [-2.1, 0.0, 10.24], [-4.13, 0.13, 11.92], [-2.1, 2.08, 14.55], [-4.33, 2.08, 13.63], [-2.08, 0.04, 16.15], [-4.39, -0.15, 17.68], [-2.14, 2.08, 20.81], [-4.15, 2.08, 19.3], [-2.08, -0.02, 22.11], [-4.13, 4.02, 11.92], [-2.13, 6.36, 14.72], [-4.2, 6.19, 13.44], [-2.08, 4.11, 16.16], [-4.39, 4.31, 17.68], [-2.08, 6.25, 20.73], [-4.15, 6.27, 19.38], [-2.08, 4.18, 22.1], [-4.15, 8.28, 11.86], [-2.08, 10.41, 14.79], [-4.16, 10.38, 13.43], [-2.09, 8.34, 16.18], [-4.19, 8.34, 17.76], [-2.08, 10.39, 20.72], [-4.16, 10.4, 19.38], [-2.08, 8.32, 22.09], [-4.15, 8.33, 23.7], [-2.12, 10.25, 26.56], [-4.2, 10.42, 25.28], [-2.09, 8.27, 28.02], [0.0, 0.01, 0.02], [2.14, 2.08, 2.87], [-0.02, 2.08, 1.61], [2.09, 0.02, 4.31], [0.04, 0.0, 5.91], [2.08, 2.08, 8.85], [-0.01, 2.08, 7.51], [2.08, 0.0, 10.22], [-0.01, 0.0, 11.8], [2.11, 2.08, 14.78], [0.07, 2.07, 13.4], [2.13, 0.0, 16.14], [0.08, -0.12, 17.73], [2.16, 2.07, 20.77], [-0.11, 2.08, 19.29], [2.07, 0.0, 22.08], [0.04, 4.15, 5.9], [2.08, 6.23, 8.87], [0.0, 6.22, 7.52], [2.08, 4.15, 10.22], [0.0, 4.15, 11.8], [2.09, 6.25, 14.8], [-0.01, 6.21, 13.45], [2.13, 4.15, 16.14], [0.08, 4.28, 17.73], [2.09, 6.24, 20.74], [0.0, 6.28, 19.38], [2.07, 4.15, 22.08], [0.0, 4.14, 23.7], [2.09, 6.2, 26.64], [0.0, 6.23, 25.28], [2.1, 4.14, 27.99], [0.0, 8.31, 11.85], [2.09, 10.41, 14.8], [0.0, 10.38, 13.44], [2.09, 8.32, 16.16], [0.02, 8.34, 17.75], [2.09, 10.38, 20.71], [0.0, 10.39, 19.36], [2.08, 8.31, 22.1], [0.0, 8.3, 23.69], [2.09, 10.36, 26.64], [0.0, 10.4, 25.29], [2.09, 8.3, 28.0], [0.01, 8.28, 29.59], [2.09, 10.37, 32.58], [0.0, 10.34, 31.22], [2.08, 8.3, 33.94], [4.26, -0.03, 5.81], [6.06, 2.08, 8.89], [4.11, 2.08, 7.42], [6.24, 0.0, 10.22], [4.15, 0.0, 11.82], [6.23, 2.08, 14.81], [4.18, 2.08, 13.42], [6.24, 0.0, 16.17], [4.19, -0.01, 17.78], [6.24, 2.08, 20.79], [4.18, 2.08, 19.36], [6.23, 0.01, 22.15], [4.15, 4.16, 11.82], [6.23, 6.22, 14.81], [4.16, 6.23, 13.42], [6.24, 4.15, 16.17], [4.18, 4.17, 17.78], [6.23, 6.19, 20.76], [4.16, 6.23, 19.38], [6.23, 4.14, 22.15], [4.16, 8.34, 11.86], [6.2, 10.45, 14.9], [4.16, 10.41, 13.44], [6.22, 8.3, 16.16], [4.16, 8.3, 17.77], [6.21, 10.35, 20.72], [4.15, 10.4, 19.34], [6.23, 8.29, 22.1], [4.16, 8.28, 23.7], [6.23, 10.39, 26.65], [4.16, 10.38, 25.27], [6.21, 8.32, 28.0], [8.29, 0.0, 11.85], [10.38, 2.07, 14.8], [8.3, 2.08, 13.44], [10.39, 0.01, 16.18], [8.29, 4.16, 11.85], [10.38, 6.2, 14.79], [8.3, 6.24, 13.44], [10.39, 4.14, 16.17], [8.32, 4.15, 17.77], [10.38, 6.22, 20.72], [8.3, 6.22, 19.38], [10.36, 4.15, 22.09], [8.27, 8.28, 17.77], [10.38, 10.37, 20.73], [8.31, 10.35, 19.38], [10.38, 8.29, 22.09]]}}, "run_times": ["r²SCAN relaxation of the crystal's own cell in VASP (4 atoms): 435 s on 16 vCPUs (Intel Xeon).", "r²SCAN relaxation in VASP (144 atoms): 983 s on 32 vCPUs (AMD EPYC).", "a leg of a r²SCAN trajectory in VASP, 12 runs (144 atoms): 1,261 to 3,748 s each on 32 vCPUs (AMD EPYC, Intel Xeon).", "r²SCAN relaxation after a trajectory, in VASP (144 atoms): 1,465 s on 32 vCPUs (Intel Xeon).", "single points in VASP (r²SCAN, PBEsol, RPBE), 3 runs (144 atoms): 507 to 657 s each on 32 vCPUs (AMD EPYC).", "single point in VASP (r²SCAN), 4 runs (144 atoms): 608 to 1,169 s each on 32 vCPUs (AMD EPYC, Intel Xeon).", "single points in VASP (r²SCAN, HSE06), 3 runs (144 atoms): 7,838 to 10,561 s each on 32 vCPUs (AMD EPYC).", "r²SCAN single point in VASP, with Bader's charges by critic2 (144 atoms): 457 s on 32 vCPUs (Intel Xeon)."]}